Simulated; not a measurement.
{"formula": "Sc5PtCu4", "space_group": "P4/mmm", "property": "relaxed structure and formation energy", "method": {"name": "r²SCAN", "program": "dft", "known_error": "On alloys and other crystals with few anions or none in our tests, it missed measured formation enthalpies by 0.05 eV per atom and volumes by 1.5% on average. Its competing phases and elements may have used any of our builds. Put on one zero, their energies agreed within 0.13 meV per atom in nine of ten, but about one magnetic run in fifty ended in another state."}, "notes": ["A learned potential took the relaxation's first steps, and DFT finished it. No distortion of lower symmetry was looked for, except any that an order of spins or orbitals brings, so the crystal may be unstable against one.", "The values with spin–orbit coupling rest on a further run, with no atom moved. All the others leave it out.", "The hull is built from a list of measured and predicted phases of these elements, in the same method. Most of those were relaxed by a learned potential and then loosely by DFT, which in a few left the potential's cell as it was.", "In our tests the cohesive energies of 22 transition metals missed by 0.4 eV per atom on average, and a compound carries its elements' errors in proportion.", "The states at the Fermi level are averaged over about 0.1 eV.", "A label such as Sc1 counts that element's sites, in the structure's order.", "The formation energy is relative to hcp Sc (ferromagnetic in r²SCAN, unlike the real metal; the moments lower that metal by about 40 meV per Sc atom), fcc Pt and fcc Cu.", "Our list of phases has no other structure of this formula, so none was compared."], "values": {"formation_energy_eV_per_atom": -0.482, "energy_above_hull_meV_per_atom": 20, "cohesive_energy_eV_per_atom": 4.62, "band_gap_eV": 0.0, "states_at_fermi_level_per_eV_per_atom": 0.6, "unenhanced_sommerfeld_coefficient_mJ_per_K2_per_mol_of_atoms": 1.41, "density_g_per_cm3": 6.54, "volume_Å3_per_atom": 17.12, "magnetic_order": "none", "formation_energy_with_spin_orbit_eV_per_atom": -0.478, "band_gap_with_spin_orbit_eV": 0.0, "states_at_fermi_level_with_spin_orbit_per_eV_per_atom": 0.59, "dimensions_of_bonding": 3, "is_polar": false, "nearest_neighbours_Å": {"Sc–Cu": 2.8, "Sc–Pt": 2.82}, "neighbours": {"Sc1": "8 Cu at 2.80 Å and 6 Sc (2 at 3.23 and 4 at 3.25 Å)", "Sc2": "8 Cu (4 at 2.81 and 4 at 2.82 Å) and 6 Sc (2 at 3.23 and 4 at 3.25 Å)", "Sc3": "4 Cu at 2.81 Å, 4 Pt at 2.82 Å and 6 Sc (1 at 3.23, 4 at 3.25 and 1 at 3.29 Å)", "Pt": "8 Sc at 2.82 Å, 4 Pt at 3.25 Å and 2 Cu at 3.25 Å", "Cu1": "8 Sc (4 at 2.80 and 4 at 2.82 Å) and 6 Cu (1 at 3.18 and 5 at 3.25 Å)", "Cu2": "8 Sc at 2.81 Å, 5 Cu at 3.25 Å and 1 Pt at 3.25 Å"}, "lowest_mixture_of_other_formulas": [{"formula": "Sc6PtCu5", "space_group": "Cmmm", "share_of_atoms": 0.6, "formation_energy_eV_per_atom": -0.463, "structure_is_from": "Alexandria"}, {"formula": "Sc4PtCu3", "space_group": "R-3m", "share_of_atoms": 0.4, "formation_energy_eV_per_atom": -0.56, "structure_is_by_analogy": true}], "energy_above_that_mixture_meV_per_atom": 20}, "structure": {"cell": {"a": 3.25, "c": 16.201}, "sites": [["Sc", "1a", 0, 0, 0], ["Sc", "2g", 0, 0, 0.1994], ["Sc", "2g", 0, 0, 0.3986], ["Pt", "1d", 0.5, 0.5, 0.5], ["Cu", "2h", 0.5, 0.5, 0.0983], ["Cu", "2h", 0.5, 0.5, 0.2992]], "relaxed_in": "r²SCAN", "before_relaxation": {"source": "a calculated one from the Alexandria database", "space_group": "P4/mmm", "cell": {"a": 3.259, "c": 16.449}, "sites": [["Sc", "1a", 0, 0, 0], ["Sc", "2g", 0, 0, 0.1997], ["Sc", "2g", 0, 0, 0.3988], ["Pt", "1d", 0.5, 0.5, 0.5], ["Cu", "2h", 0.5, 0.5, 0.0989], ["Cu", "2h", 0.5, 0.5, 0.2988]]}}, "notes_on_the_results": {"notes": ["The relaxed crystal is itself among the listed phases, one from Alexandria.", "No lower state came from starting with parallel or opposed spins."]}, "run_times": {"relaxation_and_ground_state": ["The learned potential PET-MAD, first guess at the structure, which DFT may not use (10 atoms): 14 s on 4 vCPUs (AMD EPYC).", "r²SCAN single point, 10 runs (10 atoms): from 12 s (50 k-points, spin-polarised) to 26 s (256 k-points, spin-polarised, light settings) on 4 vCPUs (AMD EPYC), summing to 3.0 min.", "r²SCAN single point, 2 runs (20 atoms, 128 k-points, spin-polarised, light settings): 12 to 15 s each on 16 vCPUs (AMD EPYC).", "r²SCAN relaxation, 2 runs (10 atoms): 11 s (256 k-points, 5 steps) and 11 s (484 k-points, 4 steps) on 16 vCPUs (AMD EPYC).", "r²SCAN single point with band energies (10 atoms, 288 k-points, bands at 141 k-points): 10 s on 16 vCPUs (AMD EPYC).", "r²SCAN single point with density of states (10 atoms, 100 k-points, 800-point k-mesh for the density of states): 18 s on 4 vCPUs (AMD EPYC).", "r²SCAN+SOC single point with density of states (10 atoms, 100 k-points, 800-point k-mesh for the density of states): 23 s on 16 vCPUs (AMD EPYC).", "Together these used 36 vCPU-minutes."]}}